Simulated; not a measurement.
{"series": "Ni(CH3CH(CH2)CH3)Cl* (CH3CH(CH2)CH3 is isobutyl, C4H9), on the clean faces of conductors", "what_changes": "the face", "about": "These values are gathered from the members' own records, and the series may have further members that aren't given here. A pair of members is compared in the methods that have both. The methods disagree on it if two put it in opposite orders, each by more than any stated margin, and it's otherwise too close to tell if one is within that margin. Signs are counted likewise. A percentage is null where the mean size is within the margin. Agreement between methods doesn't show that they're right.", "quantities": [{"quantity": "the energy of Ni(solid) + 4 CH4(g) + HCl(g) → Ni(CH3CH(CH2)CH3)Cl* + 4 H2(g), in eV", "methods_and_checks": ["Plane-wave PAW DFT. rev-vdW-DF2 made the structures and vibrations, from starts that learned potentials proposed, and r²SCAN+rVV10, optB88-vdW and RPBE are single points on those structures. optB88-vdW is close kin to rev-vdW-DF2, so their agreement shows little, and RPBE has no dispersion, so it binds large fragments too weakly. A star marks what is adsorbed. Each fragment is alone in its cell on a clean face, where a film that grows is crowded and rough. Energies are electronic, with no zero-point energy unless they say so. Against 9 binding energies of H, O and small molecules on Ru, Rh and Ir, derived from measurements, the mean absolute error was 0.33 eV (29% of the mean size) in rev-vdW-DF2, 0.49 (43%) in r²SCAN+rVV10, 0.33 (29%) in optB88-vdW and 0.29 (25%) in RPBE. In rev-vdW-DF2, all of them were too strong. RPBE's error is mostly that of NH₃ and two alkanes, which it binds too weakly or not at all. In rev-vdW-DF2, 7 differences between them of over 0.2 eV (0.61 on average) were 25% off, and 100% had the right sign. So rev-vdW-DF2 missed our pass mark (0.2 eV and 25%, with differences under 50% off and 85% right in sign). Trends between faces are barely tested. No measured case had a halogen, a precursor or a large ligand, or was on Mo or a compound. In all 26 whole reactions that were checked against tabulated enthalpies (of metal halides, carbonyls and RuO₄), all four methods put the way from the gaseous precursor to the film too far uphill, by a mean 1.6 to 1.9 eV a molecule (47% to 57% of the mean size). Their spread doesn't show this error, and how it's shared among the steps is unknown."], "members": [{"member": "NiAl(100)", "rev-vdW-DF2": -0.53, "r²SCAN+rVV10": -0.37, "optB88-vdW": -0.68, "RPBE": 1.04}, {"member": "NiAl(110)", "rev-vdW-DF2": 1.6, "r²SCAN+rVV10": 1.85, "optB88-vdW": 1.46, "RPBE": 3.12}, {"member": "Ni₂Al₃(10-11)", "rev-vdW-DF2": -0.38, "r²SCAN+rVV10": -0.2, "optB88-vdW": -0.56, "RPBE": 1.02}], "agreement": {"margin": 0.05, "all methods but RPBE": {"on_each_member's_sign": {"agree": 3, "disagree": 0}, "on_each_pair's_order": {"agree": 3, "disagree": 0}}, "all methods": {"on_each_member's_sign": {"agree": 1, "disagree": 2}, "on_each_pair's_order": {"agree": 2, "disagree": 0, "too_close_to_tell": 1}}, "r²SCAN+rVV10 against rev-vdW-DF2": {"on_each_member's_sign": {"agree": 3, "disagree": 0}, "on_each_pair's_order": {"agree": 3, "disagree": 0}, "mean_difference": 0.197, "mean_absolute_difference_as_percent_of_the_mean_size": 23.5, "mean_absolute_difference_in_changes_between_members_as_percent_of_their_mean_size": 4.2}, "optB88-vdW against rev-vdW-DF2": {"on_each_member's_sign": {"agree": 3, "disagree": 0}, "on_each_pair's_order": {"agree": 3, "disagree": 0}, "mean_difference": -0.157, "mean_absolute_difference_as_percent_of_the_mean_size": 18.7, "mean_absolute_difference_in_changes_between_members_as_percent_of_their_mean_size": 1.9}, "RPBE against rev-vdW-DF2": {"on_each_member's_sign": {"agree": 1, "disagree": 2}, "on_each_pair's_order": {"agree": 2, "disagree": 0, "too_close_to_tell": 1}, "mean_difference": 1.5, "mean_absolute_difference_as_percent_of_the_mean_size": 178.9, "mean_absolute_difference_in_changes_between_members_as_percent_of_their_mean_size": 8.0}}}]}